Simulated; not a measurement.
{"material": "amorphous C₄₆Si₃₅B₁₁N₈ at 2.866 g/cm³", "nominal_atomic_percent": {"B": 11.0, "C": 46.0, "N": 8.0, "Si": 35.0}, "how_its_cells_were_made": "Learned potentials (NEPs) cooled 6 melts of about 100 atoms (starting temperature 3700 to 4600 K) at 9.2 to 32 K/ps, at the stated density. Of several coolings of each, the amorphous one of lowest energy was annealed by the learned potential PET-MAD. The amorphous ones were 5 from NEP89 and 1 from the NEP fitted to PBEsol. VASP, in r²SCAN+rVV10 without spin, then relaxed each glass's atoms at 0 K. Springs hindered gas molecules from forming while it was hot. The density is an input. So fast a quench leaves far more dangling bonds than a real film has, and the composition may really crystallise or unmix.", "cell": "Number 2 of 6. One cell's values scatter about the glass's.", "atoms_in_the_cell": {"B": 12, "C": 47, "N": 8, "Si": 36}, "structure": {"method": "A learned potential's quench, last relaxed in r²SCAN+rVV10 by our DFT code.", "cubic_cell_side_angstrom": 10.174, "positions_angstrom": {"B": [[8.32, 2.93, 8.04], [1.42, 9.42, 9.01], [3.08, 1.99, 10.17], [3.72, 6.97, 5.2], [7.0, 4.06, 2.13], [9.52, 4.84, 1.87], [5.88, 7.21, 3.97], [7.48, 5.35, 8.32], [3.42, 3.16, 7.79], [2.16, 9.23, 1.7], [1.58, 7.84, 3.85], [2.76, 3.96, 9.42]], "C": [[1.95, 1.25, 4.85], [0.3, 4.34, 6.74], [2.96, 3.0, 6.26], [6.52, 0.18, 1.97], [3.47, 6.34, 0.81], [6.36, 6.39, 7.82], [3.64, 9.17, 1.24], [5.74, 1.76, 9.71], [9.92, 3.26, 7.82], [7.97, 1.45, 7.83], [5.13, 6.15, 4.91], [8.97, 5.8, 8.59], [10.05, 1.15, 2.63], [9.29, 10.03, 5.33], [4.27, 1.08, 3.46], [0.17, 7.07, 5.8], [8.35, 5.18, 2.84], [1.76, 2.14, 6.03], [6.12, 0.93, 6.0], [5.8, 7.38, 2.42], [6.26, 3.49, 3.83], [8.72, 8.5, 2.64], [3.78, 8.74, 5.62], [4.44, 6.85, 9.87], [0.61, 5.84, 1.91], [7.37, 7.62, 0.1], [8.57, 8.65, 8.03], [9.37, 3.57, 0.99], [6.67, 8.16, 5.05], [0.62, 7.83, 0.06], [7.13, 0.57, 3.37], [0.51, 0.15, 8.19], [1.78, 9.27, 3.3], [2.26, 2.4, 1.33], [3.54, 4.26, 3.01], [0.94, 9.02, 0.75], [3.17, 6.39, 6.89], [8.0, 2.91, 1.58], [4.26, 4.17, 8.59], [5.95, 4.59, 0.94], [8.61, 0.35, 0.25], [4.53, 1.46, 0.24], [0.28, 7.16, 4.46], [8.8, 2.69, 4.86], [2.76, 6.86, 3.81], [5.53, 9.34, 8.2], [1.54, 4.98, 9.26]], "N": [[7.92, 5.41, 5.73], [2.55, 2.35, 8.69], [3.7, 3.25, 5.23], [2.65, 8.88, 8.58], [1.04, 3.7, 3.64], [3.1, 3.43, 0.62], [7.27, 3.9, 8.45], [0.93, 7.99, 6.63]], "Si": [[9.88, 9.18, 6.85], [0.57, 0.33, 4.09], [2.97, 2.45, 3.47], [9.32, 5.77, 6.69], [7.11, 8.59, 1.66], [9.93, 4.32, 9.39], [8.46, 1.87, 3.13], [9.05, 7.46, 9.4], [1.64, 6.28, 0.4], [6.16, 0.95, 7.93], [4.55, 5.97, 8.18], [6.06, 6.46, 0.74], [4.7, 0.41, 1.83], [6.58, 6.49, 5.98], [0.39, 3.25, 5.2], [7.98, 9.24, 4.22], [5.85, 1.63, 4.25], [7.85, 4.26, 4.41], [9.63, 9.89, 1.54], [6.85, 8.1, 8.51], [8.92, 0.19, 8.76], [3.91, 7.47, 2.25], [1.06, 1.84, 7.75], [7.26, 1.37, 0.72], [8.11, 1.28, 5.97], [5.49, 9.27, 6.13], [1.95, 5.21, 3.2], [0.6, 2.7, 1.97], [4.12, 8.68, 9.53], [4.14, 4.63, 1.39], [2.63, 8.15, 6.95], [4.78, 4.44, 4.34], [1.78, 5.32, 7.45], [5.84, 3.63, 9.45], [9.39, 6.76, 2.97], [3.15, 10.06, 4.42]]}}, "density": {"method": "It's an input.", "g_per_cm3": 2.87}, "pressure": {"method": "The static pressure at that density, in r²SCAN+rVV10 by our DFT code.", "known_error": "It was within 1.5 GPa of VASP's in 19 films. It depends on the quench, and isn't a prediction of a deposited film's stress.", "gpa": -2.0}, "thermal_conductivity": {"method": "Calculated by the harmonic theory of Allen and Feldman, in r²SCAN+rVV10 without spin, by our plane-wave PAW DFT code. That relaxed the cell's atoms again at its volume, to 0.003 eV/Å, and found its force constants by perturbation theory, at 500 eV and the k-point (¼, ¼, ¼). They were interpolated to 4×4×4 wavevectors. The long-ranged forces of the Born charges are left out in this cell, where the filled and empty levels at that k-point, which may be a defect's, lie within 0.5 eV, and the levels there are smeared by 0.05 eV. A mode's diffusivity sums its couplings to the others by the heat flux, and we gave that sum's delta function a Gaussian's standard deviation of 1.9 meV, which is four spacings of the lower half of the modes. The modes have Bose–Einstein statistics, and the structure is frozen at every temperature. Anharmonicity, the long free paths of sound waves, any electrons' heat and a film's interfaces are left out.", "known_error": "It failed its check, and can read far too low. For 17 films of silicon nitride, silicon and carbon at room temperature, it gave a median 0.7 of the measured value, and 0.4 to 1.0 for eight in ten. It told them apart no better than one constant does. Hydrogenated silicon came out at a third of the measured value, and a bulk diamond-like carbon at under a tenth. Three carbon films read 0.8 to 1.5 at room temperature, and 0.4 to 0.9 at 100 K.", "cautions": ["Some of these results are doubtful; see the notes after them."], "at_300_k_w_per_m_k": 1.48, "along_x_y_and_z_at_300_k_w_per_m_k": [1.64, 1.37, 1.43], "by_temperature_w_per_m_k": {"100 K": 0.537, "150 K": 0.894, "200 K": 1.16, "250 K": 1.35, "300 K": 1.48, "400 K": 1.65, "500 K": 1.74, "600 K": 1.8}, "notes_on_the_results": {"cautions": ["In this cell, halving or doubling the Gaussian changes the value at 300 K by 12%.", "In this cell, halving or doubling the Gaussian changes the value at 100 K by 27%."]}}, "run_times": ["r²SCAN+rVV10 relaxation, perturbation theory and Allen–Feldman sums in our DFT code (103 atoms): 518 s on 16 vCPUs (AMD EPYC)."]}